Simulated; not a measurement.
{"formula": "NaNO2", "space_group": "Imm2", "property": "the bulk modulus, at the volume where the RPA's energy is least", "method": {"name": "a repeat of the RPA on the bulk modulus, starting from the crystal as relaxed in r²SCAN", "program": "our DFT code", "as_run": ["Only the RPA's energies were repeated. The cells and the curve's shape are the same in both results."], "by_quantity": ["bulk modulus: RPA; Reuss's bound; only a stand-in for this quantity"], "the_first_calculation_in_general": "Exact exchange plus correlation in the random-phase approximation (RPA), on r²SCAN's orbitals, at five volumes, without vibrations. The ground state's own method gives the curve's shape. Against measurements listed by Goldzak et al. (2022) and Levämäki et al. (2014), it missed on average by 2% for seven simple insulators, 4% for ten nonmagnetic transition metals and 7% for five soft metals. r²SCAN missed by 3, 8 and 6%. VASP gives the exchange and correlation energies, or our DFT code for a soft metal, and in a check the other repeats them. Our own scripts choose the cells, combine and extrapolate the runs, and fit the curve.", "caveats": ["The error is judged from the energies' scatter and their changes with the settings, and from the error of the volume, on which a modulus depends steeply. It leaves out the RPA's own error."]}, "notes": ["The error is judged from the energies' scatter and their changes with the settings, and from the error of the volume, on which a modulus depends steeply. It leaves out the RPA's own error. The calculations went as far as 125 k-points.", "Only the RPA's energies were repeated. The cells and the curve's shape are the same in both results."], "structure": {"cell": {"a": 3.488, "b": 5.389, "c": 5.514}, "sites": [["Na", "2a", 0, 0, 0], ["N", "2a", 0, 0, 0.4639], ["O", "4d", 0, 0.1959, 0.5875]], "relaxed_in": "r²SCAN", "starting_structure": "a measured one from the Crystallography Open Database"}, "values": {"bulk_modulus_by_the_RPA_in_GPa": "29 (Reuss's bound; only a stand-in for this quantity)"}, "notes_on_the_results": {"notes": ["Our DFT code calculated the energy by the RPA, with exact exchange, on r²SCAN's orbitals, at 10.61, 11.72, 12.96, 14.32 and 15.82 Å³ per atom. The cell's shape changes as it does under a slight pressure in r²SCAN. At each volume, r²SCAN relaxed the atoms.", "Bulk modulus by the RPA: 29 ± 3 GPa, at zero pressure and without vibrations. That is at 12.92 Å³ per atom, where its energy is least.", "From the same cells r²SCAN gives 29 GPa, at its own 12.96 Å³ per atom.", "Both methods' values here are for a cell whose shape is free, which is Reuss's bound. This crystal yields unevenly, so in r²SCAN Hill's mean, which a ground state's stiffness gives, is about 6% higher. That difference comes from the definition, and not from the method.", "At those volumes the RPA's energy lies 56, 12, 0, 11 and 39 meV per atom above the lowest of them, and r²SCAN's figures are 57, 13, 0, 10 and 38.", "r²SCAN's curve is scaled and tilted to fit the RPA's energies, which scatter about it by under 0.1 meV per atom. The symmetry is kept, so nothing here tests whether the crystal is stable."], "on_the_method": {"uncertainty_of_the_calculation": {"bulk modulus": "2.4 GPa"}}}, "run_times": {"this_calculation": ["Our DFT code, r²SCAN single point, 6 runs (4 atoms, 8×8×8 k-mesh, 1,100 eV cutoff): 9 to 12 s each on 4 vCPUs (AMD EPYC), summing to 61 s.", "Our DFT code, RPA@r²SCAN total energy with its ground state (4 atoms, 4×4×4 k-mesh, 272 empty bands, 400 eV response cutoff): 6.6 min on 16 vCPUs (AMD EPYC).", "Our DFT code, RPA@r²SCAN total energy with its ground state, 4 runs (4 atoms, 4×4×4 k-mesh, 400 eV response cutoff): from 9.0 min (301 empty bands) to 20 min (368 empty bands) on 32 vCPUs (Intel Xeon), summing to 52 min.", "Our DFT code, RPA@r²SCAN total energy at reduced cutoffs with its ground state, 5 runs (4 atoms, 4×4×4 k-mesh, 200 eV response cutoff): from 3.7 min (106 empty bands) to 11 min (118 empty bands) on 16 vCPUs, summing to 34 min.", "Our DFT code, RPA@r²SCAN total energy at reduced cutoffs with its ground state, 5 runs (4 atoms, 5×5×5 k-mesh, 200 eV response cutoff): from 8.3 min (106 empty bands) to 22 min (130 empty bands) on 32 vCPUs, summing to 78 min.", "Together these used 80 vCPU-hours."]}}